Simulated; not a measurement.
{"formula": "Y3Rh4Zn4", "space_group": "Immm", "property": "orbital make-up of the electronic states", "method": {"name": "r²SCAN, with Löwdin's projections of the states", "program": "our DFT code", "known_error": "In our tests on 61 crystals, our DFT code and VASP agreed within 0.05 eV on a centre and 1 point on a share nine times in ten, but another choice of orbitals often changes a share by 10 to 60% of itself, and typically moves a centre by 0.1 eV, or by 0.3 for an early metal's d and 0.7 for a metal's p."}, "notes": ["Our DFT code projects the states on free atoms' orbitals, made orthogonal by Löwdin's method, and our own script averages over energy, so counts and shares are approximate.", "A shell's centre is the mean energy of the middle 80% of its filled states, over all its element's atoms, and its marks are the means around their 10% and 90% points. Its count includes its share of the bonds, so a formally empty shell has one too.", "In our tests against measurement (in arXiv:1505.05245 and arXiv:2007.11150), r²SCAN put the d states of Zn and Cd 1.6 to 3.2 eV too high.", "Energies are from the Fermi level, and states are counted down to −12 eV, or −17 for Y 4d and Zn 3d. A shell may have gaps between its marks, so its centre is a mean and needn't be a level. Weight in a distant band can pull a mark far out, and the centre too.", "Densities of states are of both spins, and are converged to about 5%, except beside narrow peaks and in dips. Those at the Fermi level are averaged over about 0.1 eV, so beside a steep edge they take in its tail.", "The rest of the states lies in shells that aren't named, such as most elements' outer s, or in no orbital, as between the atoms. Most metals' empty p shells aren't projected on, so their neighbours' counts and shares take in part of that weight.", "The d shell of Y is wide enough to take in part of the neighbours' states, so its weight in the filled states and at the Fermi level can be too high."], "values": {"filled_shells": {"Y 4d": {"electrons_per_atom": 2.1, "centre_eV": -2.62, "lower_mark_eV": -5.3, "upper_mark_eV": -0.6}, "Rh 4d": {"electrons_per_atom": 8.7, "centre_eV": -2.32, "lower_mark_eV": -3.8, "upper_mark_eV": -1.2}, "Zn 3d": {"electrons_per_atom": 9.9, "centre_eV": -7.32, "lower_mark_eV": -7.6, "upper_mark_eV": -7.0}}, "states_at_the_fermi_level_per_eV_per_atom": 0.42, "mean_states_per_eV_per_atom_in_ranges_from_the_fermi_level": {"−1.5 to 0 eV": 0.64, "−0.3 to 0 eV": 0.33, "0 to 0.3 eV": 0.61, "0 to 1.5 eV": 0.62}, "shares_at_the_fermi_level_percent": {"Rh 4d": 31, "Y 4d": 31, "Zn 3d": 1, "the rest": 37}, "states_at_the_fermi_level_per_eV_per_atom_of_its_element": {"Y 4d": 0.47, "Rh 4d": 0.36, "Zn 3d": 0.01}}, "structure": {"cell": {"a": 4.085, "b": 7.02, "c": 13.832}, "sites": [["Y", "2a", 0, 0, 0], ["Y", "4j", 0.5, 0, 0.374], ["Rh", "4h", 0, 0.1889, 0.5], ["Rh", "4i", 0, 0, 0.2214], ["Zn", "8l", 0, 0.3096, 0.328]], "relaxed_in": "r²SCAN", "starting_structure": "a calculated one from the Alexandria database"}, "ground_state": {"method": "r²SCAN", "program": "our DFT code", "energy_above_hull_meV_per_atom": 50, "magnetic_order": "none"}, "notes_on_the_results": {"notes": ["Within 1.5 eV of the Fermi level the density of states, per eV and atom and averaged over about 0.1 eV, is highest (1.56) at the lower end of that range. Within 1.5 eV of the Fermi level it is lowest (0.31) at −0.20 eV."]}, "run_times": {"this_property": ["Our DFT code, r²SCAN single point with density of states (11 atoms, 9×9×9 k-mesh, 17×17×17 k-mesh for the density of states): 63 s on 16 vCPUs (AMD EPYC)."]}}